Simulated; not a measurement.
{"formula": "Ba3Pa2PuAs6", "space_group": "C2/m", "property": "electric field gradients and quadrupole couplings", "method": {"name": "r²SCAN+rVV10", "program": "dft", "known_error": "In our tests on 74 crystals, none a known magnet or with a U, 83 quadrupole couplings lay typically 10% from the measured ones, but small ones can be far off, and in four salts with nearly degenerate d orbitals Fe's Mössbauer splittings were mostly 1.6 to 3 times too large."}, "notes": ["The gradients are for atoms at rest. Vzz is the tensor's principal value of largest size. A coupling is the size of eQVzz/h, for the isotope's tabulated quadrupole moment Q (Stone, IAEA, INDC(NDS)-0833, 2021). A site's number counts its element's sites in the structure's order.", "Spin–orbit coupling is left out, which can move the gradients at and beside Pa and Pu. In our tests it moved some heavy elements' by next to nothing, and Bi's in Bi₂Se₃ by over half.", "The gradients are those of the magnetic state, whose order, uneven filling of the orbitals or slight distortion can give a site a gradient or an asymmetry that the structure's symmetry forbids. Where it makes a site's atoms differ, the largest is given. An NQR line leaves out the hyperfine field of that order, which would split it.", "The remaining notes are on the crystal's structure and ground state.", "Few compounds of Pa have been made, so a missing competing phase is likelier than usual.", "A partly filled 5f shell has several states in r²SCAN, and a calculation can end in one that is up to 0.1 eV per atom above the lowest, with another gap and another ranking of the magnetic orders. In our tests, r²SCAN's volumes for metals with moments on plutonium ran from 6% too small to 10% too large.", "The ground state's moments on plutonium are the spins alone, without the orbital moments that spin–orbit coupling brings. The real moments on plutonium, and their order, may be quite different, and in many such metals they vanish.", "DFT can miss strong correlation in the 5f bands of protactinium and plutonium, so the real states at the Fermi level may be quite different.", "r²SCAN+rVV10 can give a metal moments that are too large, or that the real one lacks, and can choose the wrong order."], "caution": "Some of these results are doubtful; see the notes after them.", "values": {"sites": {"Ba1": {"Vzz_1e21_V_per_m2": -7.99, "asymmetry": 0.05, "isotope": "137Ba", "quadrupole_coupling_size_MHz": 45.6, "highest_NQR_line_MHz": 22.8}, "Ba2": {"Vzz_1e21_V_per_m2": -7.44, "asymmetry": 0.01, "isotope": "137Ba", "quadrupole_coupling_size_MHz": 42.5, "highest_NQR_line_MHz": 21.2}, "Pa": {"Vzz_1e21_V_per_m2": null}, "Pu": {"Vzz_1e21_V_per_m2": null}, "As1": {"Vzz_1e21_V_per_m2": -1.83, "asymmetry": 0.8, "Vzz_axis": "along b", "isotope": "75As", "quadrupole_coupling_size_MHz": 13.8, "highest_NQR_line_MHz": 7.59}, "As2": {"Vzz_1e21_V_per_m2": -1.84, "asymmetry": 0.97, "isotope": "75As", "quadrupole_coupling_size_MHz": 13.8, "highest_NQR_line_MHz": 7.94}}}, "structure": {"cell": {"a": 7.471, "b": 12.942, "c": 7.833, "beta": 108.54}, "sites": [["Ba", "2a", 0, 0, 0], ["Ba", "4g", 0, 0.3363, 0], ["Pa", "4h", 0, 0.1671, 0.5], ["Pu", "2d", 0, 0.5, 0.5], ["As", "4i", 0.2227, 0, 0.7042], ["As", "8j", 0.241, 0.3276, 0.7057]], "relaxed_in": "r²SCAN+rVV10", "starting_structure": "a calculated one from the Alexandria database"}, "ground_state": {"method": "r²SCAN+rVV10", "program": "dft", "energy_above_hull_meV_per_atom": 3, "magnetic_order": "ferromagnetic", "kind_of_order_is_decided_in_this_method": false}, "notes_on_the_results": {"notes": ["In 10²¹ V/m², Vzz comes out as +9.41 (asymmetry 0.04) at Pa and +11.8 (asymmetry 0.11) at Pu. That isn't given as a value, since the f shell may be partly filled, and this calculation can't be relied on for which of its orbitals are filled.", "By Löwdin's projections, As1's p orbital along the axis of Vzz holds 1.25 electrons, and the two across it 1.25 each on average; As2's p orbital along the axis of Vzz holds 1.25 electrons, and the two across it 1.25 each on average. These counts move charge from anions to cations, so they compare only between sites with like neighbours, and to about 0.03 electron. In our tests an imbalance of under 0.2 electron followed the gradient poorly.", "At Ba1 and Ba2, a coarser mesh of k-points may change the gradient by up to a quarter, or by 0.04 × 10²¹ V/m² where it is small.", "Where the asymmetry is near 1, Vzz's sign and axis say little.", "The remaining notes are on the crystal's structure and ground state.", "The magnetic order is undecided, since the lowest states are too close to rank with confidence."]}, "run_times": {"this_property": ["r²SCAN+rVV10 single point with electric field gradients, 2 runs (12 atoms, spin-polarised): 2.5 min (294 k-points) and 12 min (525 k-points) on 16 vCPUs.", "r²SCAN+rVV10 single point (12 atoms, 320 k-points, spin-polarised): 7.0 min on 16 vCPUs (Intel Xeon).", "Together these used 5.7 vCPU-hours."]}}